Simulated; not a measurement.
{"formula": "Sr2GaSnAs", "space_group": "P2_1/m", "property": "plasma frequency and Fermi velocity", "method": {"name": "r²SCAN+rVV10", "program": "The DFT code and BoltzTraP2 26.3.1", "known_error": "In our tests on 28 metals, its plasma frequencies missed the measured ones by 13% in the median and were mostly too high, most of all in the magnets Fe and FeSn, at 1.7 and 2.6 times the measured."}, "notes": ["BoltzTraP2 interpolated the bands from 1344 irreducible k-points. The sums over the Fermi surface are at 300 K, without spin–orbit coupling. The plasma frequency is Drude's, unscreened. All electrons are taken to have one mean free path λ, which isn't calculated. Correlations that make electrons heavier are left out."], "caution": "Some of these results are doubtful; see the notes after them.", "values": {"plasma_frequency_eV": 0.46, "rms_fermi_velocity_1e5_m_per_s": 2.76, "resistivity_times_mean_free_path_1e-16_ohm_m2": 737, "lowest_plasma_frequency_eV": 0.25, "highest_plasma_frequency_eV": 0.69, "resistivity_times_mean_free_path_along_best_axis_1e-16_ohm_m2": 391, "resistivity_times_mean_free_path_along_worst_axis_1e-16_ohm_m2": null}, "structure": {"cell": {"a": 7.629, "b": 4.475, "c": 9.542, "beta": 106.93}, "sites": [["Sr", "2e", 0.1902, 0.25, 0.4003], ["Sr", "2e", 0.2382, 0.25, 0.9747], ["Ga", "2e", 0.51, 0.25, 0.7346], ["Sn", "2e", 0.6895, 0.25, 0.3], ["As", "2e", 0.8339, 0.25, 0.824]], "relaxed_in": "r²SCAN+rVV10", "starting_structure": "a calculated one from the Open Quantum Materials Database"}, "ground_state": {"method": "r²SCAN+rVV10", "program": "dft", "energy_above_hull_meV_per_atom": 49, "magnetic_order": "none"}, "notes_on_the_results": {"notes": ["The plasma frequency is 0.69 eV along b, 0.32 at 17° from [101] and 0.25 at 3° from [10−1], with a root mean square of 0.46. On their own k-mesh, these sums have 0.033 states per eV and atom at the Fermi level.", "The resistivity times λ is 391 × 10⁻¹⁶ Ω m² along b, 1100 at 22° from [101] and 1800 at 9° from [10−1], with a harmonic mean of 737. A product of over 999 isn't given as a value, since it is only rough, and the k-mesh's noise can make it far too low.", "In this method it has few carriers, whose number rests on a slight overlap of the bands, so these figures are only rough.", "The remaining notes are on the crystal's structure and ground state.", "The ground state's bands, in r²SCAN+rVV10, touch or overlap only slightly, and that functional can close a real gap."]}, "run_times": {"this_property": ["r²SCAN+rVV10 single point with band energies, 7 runs (10 atoms, 144 k-points): from 14 s (bands at 74 k-points) to 56 s (bands at 1,344 k-points) on 16 vCPUs (AMD EPYC), summing to 2.8 min.", "BoltzTraP2, band interpolation and Boltzmann transport, 4 runs (10 atoms, 4 bands): from 3 s (74 irreducible k-points) to 10 s (1,344 irreducible k-points) on 4 vCPUs (AMD EPYC), summing to 20 s.", "Together these used 47 vCPU-minutes."]}}